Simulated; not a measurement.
{"formula": "Ba2GeTe5", "space_group": "Pnma", "property": "relaxed structure and formation energy", "method": {"name": "r²SCAN+rVV10", "program": "dft"}, "notes": ["A learned potential took the relaxation's first steps, and DFT finished it. No distortion of lower symmetry was looked for, except any that an order of spins or orbitals brings, so the crystal may be unstable against one.", "The values with spin–orbit coupling rest on a further run, with no atom moved. All the others leave it out.", "The hull is built from a list of measured and predicted phases of these elements, in the same method. Most of those were relaxed by a learned potential and then loosely by DFT, which in a few left the potential's cell as it was.", "A label such as Te1 counts that element's sites, in the structure's order.", "The formation energy is relative to bcc Ba, diamond Ge and trigonal Te.", "Our list of phases has no other structure of this formula, so none was compared."], "caution": "Some of these results are doubtful; see the notes after them.", "structure": {"cell": {"a": 6.809, "b": 23.902, "c": 6.974}, "sites": [["Ba", "8d", 0.007, 0.101, 0.0128], ["Ge", "4c", 0.3991, 0.25, 0.0966], ["Te", "4c", 0.0085, 0.25, 0.0393], ["Te", "8d", 0.0086, 0.1519, 0.5189], ["Te", "8d", 0.1449, 0.0037, 0.6429]], "relaxed_in": "r²SCAN+rVV10", "before_relaxation": {"source": "a guess, made by putting other elements into another crystal's structure, and relaxing or resizing it with learned potentials", "space_group": "Pnma", "cell": {"a": 6.848, "b": 24.199, "c": 6.978}, "sites": [["Ba", "8d", 0.0064, 0.102, 0.0109], ["Ge", "4c", 0.4025, 0.25, 0.0956], ["Te", "4c", 0.0141, 0.25, 0.0393], ["Te", "8d", 0.0073, 0.1521, 0.5167], ["Te", "8d", 0.1441, 0.0032, 0.6432]]}}, "values": {"formation_energy_eV_per_atom": -1.123, "energy_above_hull_meV_per_atom": 0, "cohesive_energy_eV_per_atom": 3.75, "band_gap_eV": 0.0, "states_at_fermi_level_per_eV_per_atom": 0.13, "unenhanced_sommerfeld_coefficient_mJ_per_K2_per_mol_of_atoms": 0.31, "density_g_per_cm3": 5.77, "volume_Å3_per_atom": 35.47, "magnetic_order": "none", "formation_energy_with_spin_orbit_eV_per_atom": -1.119, "band_gap_with_spin_orbit_eV": 0.0, "states_at_fermi_level_with_spin_orbit_per_eV_per_atom": 0.15, "dimensions_of_bonding": 3, "is_polar": false, "nearest_neighbours_Å": {"Ge–Te": 2.59, "Te–Te": 2.81, "Ba–Te": 3.56}, "neighbours": {"Ba": "9 Te at 3.56 to 3.73 Å", "Ge": "4 Te (2 at 2.59, 1 at 2.65 and 1 at 2.69 Å) [GeTe₄ tetrahedron, angles 103 to 130°]", "Te1": "2 Ge at 2.65 and 2.69 Å (98° apart) and 2 Ba at 3.57 Å", "Te2": "1 Ge at 2.59 Å and 4 Ba at 3.61 to 3.73 Å", "Te3": "1 Te at 2.81 Å and 4 Ba (2 at 3.56, 1 at 3.60 and 1 at 3.62 Å)"}, "lowest_mixture_of_other_formulas": [{"formula": "Ba2Ge2Te5", "space_group": "Pna2_1", "share_of_atoms": 0.562, "formation_energy_eV_per_atom": -1.027, "structure_is_from": "the Materials Project"}, {"formula": "BaTe3", "space_group": "P-42_1m", "share_of_atoms": 0.25, "formation_energy_eV_per_atom": -1.085, "structure_is_from": "the Materials Project"}, {"formula": "BaTe2", "space_group": "I4/mcm", "share_of_atoms": 0.188, "formation_energy_eV_per_atom": -1.433, "structure_is_from": "the Materials Project"}], "energy_above_that_mixture_meV_per_atom": -6}, "measured": ["Measured on Ba2GeTe5 (orthorhombic): density 5.863 g/cm³ (single crystal, X-ray density)."], "notes_on_the_results": {"notes": ["The states at the Fermi level are averaged over about 0.1 eV. Its bands overlap so little that this average may be what gives it most of them, so they and the Sommerfeld coefficient are only rough.", "Through its 9 Te, Ba shares faces with 5 Ba, edges with 2 Ge, and corners with 9 Ba and 2 Ge. Through its 4 Te, Ge shares edges with 4 Ba, and corners with 4 Ba and 2 Ge (Ge–Te–Ge 98°).", "The relaxed crystal is itself among the listed phases, one built by analogy with a form of Ba₂SnTe₅.", "No moments survive from a start with parallel spins.", "It has no gap, as the valence and conduction bands overlap, by at least 0.03 eV.", "With spin–orbit coupling it has no gap, as the valence and conduction bands touch. Without it there is none, as they overlap by at least 0.03 eV.", "Its bands, in r²SCAN+rVV10, touch or overlap only slightly, and that functional can close a real gap."], "on_the_method": {"known_error": "On compounds with a large volume per atom in our tests, it missed measured formation enthalpies by 0.06 eV per atom and volumes by 1.7% on average. Its competing phases and elements may have used any of our builds. Put on one zero, their energies agreed within 0.13 meV per atom in nine of ten, but about one magnetic run in fifty ended in another state."}}, "run_times": {"relaxation_and_ground_state": ["The learned potential PET-MAD, first guess at the structure, which DFT may not use (32 atoms): 13 s on 4 vCPUs (AMD EPYC).", "r²SCAN+rVV10 single point, 3 runs (32 atoms): from 17 s (32 k-points, light settings) to 27 s (32 k-points, spin-polarised, light settings) on 16 vCPUs (AMD EPYC), summing to 66 s.", "r²SCAN+rVV10 relaxation, 2 runs (32 atoms): 42 s (32 k-points, 6 steps) and 49 s (100 k-points, 4 steps) on 16 vCPUs (AMD EPYC).", "r²SCAN+rVV10 single point with band energies, 2 runs (32 atoms, 50 k-points): 55 s (bands at 21 k-points) and 65 s (bands at 69 k-points) on 16 vCPUs (AMD EPYC).", "r²SCAN+rVV10 single point with density of states (32 atoms, 18 k-points, 144-point k-mesh for the density of states): 75 s on 16 vCPUs (AMD EPYC).", "r²SCAN+rVV10+SOC single point with density of states (32 atoms, 18 k-points, 144-point k-mesh for the density of states): 46 min on 16 vCPUs (AMD EPYC).", "r²SCAN+rVV10+SOC single point with band energies (32 atoms, 18 k-points, bands at 15 k-points): 95 s on 16 vCPUs (AMD EPYC).", "Together these used 14 vCPU-hours."]}}